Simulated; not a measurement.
{"formula": "Zr2SnC", "space_group": "P6_3/mmc", "property": "relaxed structure and ground state", "method": {"name": "HSEsol", "program": "dft", "in_general": "The crystal is relaxed with density functional theory in a plane-wave PAW code, using HSEsol, a hybrid of PBEsol with a quarter of exact exchange at short range, with spin. DFT starts from a learned potential's guess (PET-MAD or PET-OMat) where that lies near the starting structure, and from the starting structure too where the guess goes far. A few collinear magnetic orders are tried wherever a moment survives, and the relaxation keeps the starting symmetry unless such an order lowers it. All this is at 0 K, for perfectly ordered crystals, without zero-point energy, spin–orbit coupling, a Hubbard U or long-range dispersion forces. Here r²SCAN relaxes each crystal first and searches its magnetic orders. HSEsol then relaxes it again on a coarser k-mesh, and its energy is corrected to the usual mesh by the change that r²SCAN shows between the two. In HSE06, where we tested it, that leaves an error of about 2 meV per atom in an insulator, and up to 20 in a metal. Where both functionals give a crystal no moments and a gap of over 0.15 eV, and r²SCAN shows that the coarser mesh displaces its structure, that is corrected in the same way.", "caveats": ["HSEsol keeps HSE06's screening length, which HSE06's authors chose partly by its agreement with 13 solids' measured band gaps."]}, "notes": ["HSEsol began from r²SCAN's result, and ran on a coarser k-mesh. Its energy is corrected to the usual mesh by the change that r²SCAN shows between the two, which in a metal leaves it uncertain by 5 to 20 meV per atom."], "structure": {"cell": {"a": 3.325, "c": 14.61}, "sites": [["Zr", "4f", "1/3", "2/3", 0.5852], ["Sn", "2c", "1/3", "2/3", 0.25], ["C", "2a", 0, 0, 0]], "relaxed_in": "HSEsol", "starting_structure": "a calculated one from the Materials Project", "before_relaxation": {"space_group": "P6_3/mmc", "cell": {"a": 3.377, "c": 14.655}, "sites": [["Zr", "4f", "1/3", "2/3", 0.5849], ["Sn", "2c", "1/3", "2/3", 0.25], ["C", "2a", 0, 0, 0]]}}, "values": {"volume_Å3_per_atom": 17.48, "density_g_per_cm3": 7.44, "formation_energy_eV_per_atom": -0.953, "band_gap_eV": 0.0, "magnetic_order": "none"}, "notes_on_the_results": {"notes": ["Relaxed Zr₂SnC: space group P6_3/mmc, 8 atoms in the primitive cell, 17.48 Å³ per atom, 7.44 g/cm³", "Neighbours: Zr has 3 C at 2.29 Å, 3 Sn at 3.08 Å and 9 Zr (3 at 3.14 and 6 at 3.32 Å). Sn has 6 Zr at 3.08 Å and 6 Sn at 3.32 Å [anticuboctahedron]. C has 6 Zr at 2.29 Å [CZr₆ octahedron, angles 87 to 93°].", "Formation energy: −0.953 eV per atom, from ω-Zr (space group P6/mmm; HSEsol puts this form 12 meV per atom lower than hcp Zr), grey Sn (space group Fd-3m) and graphite (space group P6_3/mmc).", "Magnetism: no moments. No lower state with moments came from a search in r²SCAN.", "r²SCAN had relaxed the crystal to 18.08 Å³ per atom.", "Band gap (HSEsol): none, so it is a metal."]}, "run_times": {"this_calculation": ["r²SCAN single point, 7 runs (8 atoms): from 7 s (363 k-points, light settings) to 20 s (900 k-points) on 4 vCPUs (Intel Xeon), summing to 91 s.", "r²SCAN relaxation, 2 runs (8 atoms): 14 s (363 k-points, 5 steps) and 41 s (900 k-points, 4 steps) on 4 vCPUs (Intel Xeon).", "HSEsol relaxation (8 atoms, 128 k-points, 6 steps): 3.5 min on 16 vCPUs (Intel Xeon).", "Together these used 66 vCPU-minutes."]}}